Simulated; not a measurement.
{"formula": "Sr2MnPt4Ga3", "space_group": "P-4m2", "property": "Bader charges", "method": {"name": "r²SCAN, with Bader's analysis of the density", "program": "our DFT code", "known_error": "In our tests on over 100 crystals, our DFT code's and VASP's mean charges of an element differed by 0.01 e in the median, and by about 0.3 e at most, in perchlorates, where our DFT code's match a calculation with all the electrons."}, "notes": ["Sites are numbered by element in the order of the structure's list, and are given only where an element's atoms differ by 0.05 e or more.", "A Bader charge is not an oxidation state: in a salt it's usually smaller, and in an alloy it also counts how the atoms share the space.", "Our own script averages the atoms' charges, and gives any maximum of the density on a bond between two like atoms of a non-metal or metalloid to those atoms.", "Electrons between the atoms, as in an electride, count as an atom's unless the density has a maximum there.", "The values leave out spin–orbit coupling.", "The remaining notes are on the crystal's structure and ground state.", "r²SCAN can give a metal moments that are too large, or that the real one lacks, and can choose the wrong order."], "structure": {"cell": {"a": 4.25, "c": 10.875}, "sites": [["Sr", "2g", 0, 0.5, 0.2526], ["Mn", "1a", 0, 0, 0], ["Pt", "1c", 0.5, 0.5, 0.5], ["Pt", "1d", 0, 0, 0.5], ["Pt", "2g", 0, 0.5, 0.8643], ["Ga", "1b", 0.5, 0.5, 0], ["Ga", "2g", 0, 0.5, 0.6293]], "relaxed_in": "r²SCAN", "starting_structure": "a calculated one from the Alexandria database"}, "values": {"mean_charges_e": {"Sr": 1.42, "Mn": 0.81, "Pt": -1.23, "Ga": 0.43}, "charges_of_unlike_sites_e": {"Pt1": -0.92, "Pt2": -0.92, "Pt3": -1.55}, "mean_basin_volumes_Å3": {"Sr": 17.6, "Mn": 13.3, "Pt": 25.7, "Ga": 15.1}}, "ground_state": {"method": "r²SCAN", "program": "our DFT code", "energy_above_hull_meV_per_atom": 9, "magnetic_order": "antiferromagnetic"}, "run_times": {"this_property": ["Our DFT code, r²SCAN single point with Bader charges (20 atoms, 243 k-points, spin-polarised): 96 s on 16 vCPUs (AMD EPYC)."]}}